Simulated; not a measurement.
{"formula": "CaAg2(CO3)2", "space_group": "P-3", "property": "effective masses", "method": {"name": "r²SCAN+rVV10 without spin–orbit coupling or phonons, as the bare bands' conductivity masses, averaged over each edge's carriers at 300 K", "program": "The DFT code and BoltzTraP2 26.3.1", "known_error": "We have no test on bands as narrow as its holes', whose masses depend strongly on the functional, and whose real carriers often hop as small polarons, while in our tests the electrons' masses of 12 semiconductors were 8% off HSE06's."}, "notes": ["A carrier's mass is the harmonic mean over directions.", "The distance to the next band is the least at one k-point, among the states within 0.1 eV of the edge.", "Values are capped at 50 mₑ. A heavier mass is only rough, and the interpolation's noise can make it far too light.", "The remaining notes are on the crystal's structure and ground state.", "r²SCAN+rVV10 puts Cu's and Ag's filled d levels too high, so such a compound's gap is typically 0.8 to 1.5 eV too narrow, and can close."], "values": {"electron_mass_mₑ": 0.65, "electron_masses_by_direction_mₑ": {"in the ab plane": 0.57, "along c": 0.91}, "electron_density_of_states_mass_mₑ": 0.66, "effective_density_of_conduction_states_at_300_K_per_cm3": 1.4e+19, "conduction_bottom_at": "Γ", "distance_to_the_next_conduction_band_eV": 2.18, "hole_mass_mₑ": 3.1, "hole_masses_by_direction_mₑ": {"in the ab plane": 2.1, "along c": "over 50"}, "hole_density_of_states_mass_mₑ": 11, "effective_density_of_valence_states_at_300_K_per_cm3": 8.8e+20, "valence_top_at": "L", "distance_to_the_next_valence_band_eV": 0.02}, "structure": {"cell": {"a": 5.319, "c": 5.811}, "sites": [["Ag", "2d", "1/3", "2/3", 0.2888], ["Ca", "1a", 0, 0, 0], ["C", "2d", "1/3", "2/3", 0.7694], ["O", "6g", 0.1242, 0.4014, 0.7686]], "relaxed_in": "r²SCAN+rVV10", "starting_structure": "a calculated one from the Alexandria database"}, "ground_state": {"method": "r²SCAN+rVV10", "program": "dft", "energy_above_hull_meV_per_atom": 72, "magnetic_order": "none"}, "notes_on_the_results": {"notes": ["Holes, whose edge lies at L: 2.07 mₑ in the ab plane and 99 along c, with a harmonic mean of 3.07. Their density-of-states mass, with all bands and valleys, is 10.7 mₑ. At the edge's own wavevector, the next band lies 0.07 eV lower. Among the states within 0.1 eV of the edge, that vertical distance falls to about 0.02 eV."]}, "run_times": {"this_property": ["r²SCAN+rVV10 single point with band energies (11 atoms, 81 k-points, bands at 78 k-points): 11 s on 4 vCPUs (AMD EPYC).", "r²SCAN+rVV10 single point with band energies, 4 runs (11 atoms, 81 k-points): from 8 s to 13 s (both of those: bands at 320 k-points) on 16 vCPUs (AMD EPYC), summing to 43 s.", "BoltzTraP2, band interpolation and Boltzmann transport (11 atoms, 3 bands, 601 irreducible k-points): 10 s on 4 vCPUs (Intel Xeon).", "Together these used 13 vCPU-minutes."]}}